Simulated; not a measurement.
{"formula": "CuZnO(AsO4)", "space_group": "Pnnm", "property": "orbital make-up of the electronic states", "method": {"name": "r²SCAN, with Löwdin's projections of the states", "program": "our DFT code", "known_error": "In our tests on 61 crystals, our DFT code and VASP agreed within 0.05 eV on a centre and 1 point on a share nine times in ten, but another choice of orbitals often changes a share by 10 to 60% of itself, and typically moves a centre by 0.1 eV, or by 0.3 for an early metal's d and 0.7 for a metal's p."}, "notes": ["Our DFT code projects the states on free atoms' orbitals, made orthogonal by Löwdin's method, and our own script averages over energy, so counts and shares are approximate.", "A shell's centre is the mean energy of the middle 80% of its filled states, over all its element's atoms, and its marks are the means around their 10% and 90% points. Its count includes its share of the bonds, so a formally empty shell has one too.", "What a shell has below the lowest energy that is counted, as in the 2s bands of N, O and F, is left out, so its count can be short.", "In our tests against measurement (in arXiv:1505.05245 and arXiv:2007.11150), r²SCAN put the d states of Zn and Cd 1.6 to 3.2 eV too high.", "Energies are from the valence-band top, and states are counted down to −12 eV, or −17 for Zn 3d and As 4s. A shell may have gaps between its marks, so its centre is a mean and needn't be a level. Weight in a distant band can pull a mark far out, and the centre too.", "The shares of the highest filled and the lowest empty state are means over any states that are degenerate with them. Those within 0.3 eV can differ, since a flatter band nearby can outweigh that state.", "The rest of the states lies in shells that aren't named, such as most elements' outer s, or in no orbital, as between the atoms. Most metals' empty p shells aren't projected on, so their neighbours' counts and shares take in part of that weight.", "The remaining notes are on the crystal's structure and ground state.", "The gap of an oxide of Zn, Cd, In or tetravalent Sn in r²SCAN is often half the real one."], "structure": {"cell": {"a": 8.566, "b": 8.685, "c": 5.723}, "sites": [["Cu", "4e", 0, 0, 0.2451], ["Zn", "4g", 0.3514, 0.1109, 0], ["As", "4g", 0.272, 0.7466, 0], ["O", "4g", 0.1155, 0.0671, 0], ["O", "4g", 0.3755, 0.5723, 0], ["O", "4g", 0.4049, 0.8898, 0], ["O", "8h", 0.1617, 0.7518, 0.239]], "relaxed_in": "r²SCAN", "starting_structure": "a calculated one from the Alexandria database"}, "values": {"filled_shells": {"Cu 3d": {"electrons_per_atom": 9.0, "centre_eV": -2.62, "lower_mark_eV": -5.3, "upper_mark_eV": -0.6}, "Zn 3d": {"electrons_per_atom": 9.9, "centre_eV": -4.28, "lower_mark_eV": -5.7, "upper_mark_eV": -2.1}, "As 4s": {"electrons_per_atom": 0.5, "centre_eV": -9.13, "lower_mark_eV": -9.6, "upper_mark_eV": -5.7}, "As 4p": {"electrons_per_atom": 1.2, "centre_eV": -5.16, "lower_mark_eV": -6.8, "upper_mark_eV": -2.2}, "O 2p": {"electrons_per_atom": 5.0, "centre_eV": -3.09, "lower_mark_eV": -6.6, "upper_mark_eV": -0.6}}, "shares_within_0.3_eV_of_the_valence_band_top_percent": {"O 2p": 66, "Cu 3d": 25, "Zn 3d": 7, "the rest": 2}, "shares_within_0.3_eV_of_the_conduction_band_bottom_percent": {"O 2p": 53, "Cu 3d": 37, "Zn 3d": 3, "As 4p": 1, "the rest": 6}, "shares_of_the_highest_filled_state_percent": {"O 2p": 63, "Cu 3d": 24, "Zn 3d": 10, "the rest": 3}, "shares_of_the_lowest_empty_state_percent": {"O 2p": 49, "Cu 3d": 39, "Zn 3d": 3, "As 4p": 1, "the rest": 8}}, "ground_state": {"method": "r²SCAN", "program": "our DFT code", "energy_above_hull_meV_per_atom": 51, "magnetic_order": "none"}, "run_times": {"this_property": ["Our DFT code, r²SCAN single point with density of states (32 atoms, 80 k-points, 490-point k-mesh for the density of states): 69 s on 16 vCPUs (AMD EPYC)."]}}